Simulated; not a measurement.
{"formula": "Ac3FeGa2O9", "space_group": "P-3m1", "property": "electric field gradients and quadrupole couplings", "method": {"name": "r²SCAN+U (U = 2.5 eV on Fe)", "program": "dft", "known_error": "In our tests on 74 crystals, none a known magnet or with a U, 83 quadrupole couplings lay typically 10% from the measured ones, but small ones can be far off, and in four salts with nearly degenerate d orbitals Fe's Mössbauer splittings were mostly 1.6 to 3 times too large."}, "notes": ["The gradients are for atoms at rest. Vzz is the tensor's principal value of largest size. A coupling is the size of eQVzz/h, for the isotope's tabulated quadrupole moment Q (Stone, IAEA, INDC(NDS)-0833, 2021). A site's number counts its element's sites in the structure's order.", "We haven't compared a gradient at Ac1 and Ac2 with measurement, so the known error doesn't cover it.", "The gradients are those of the magnetic state, whose order, uneven filling of the orbitals or slight distortion can give a site a gradient or an asymmetry that the structure's symmetry forbids. Where it makes a site's atoms differ, the largest is given. An NQR line leaves out the hyperfine field of that order, which would split it.", "The values leave out spin–orbit coupling.", "The remaining notes are on the crystal's structure and ground state.", "In our tests on oxides, the gap in r²SCAN with a U missed measured ones by 0.5 eV on average, and was about as often too wide as too narrow.", "r²SCAN+U can choose the wrong magnetic order, or give one to a crystal that really has none."], "caution": "The crystal's structure or ground state is in some doubt; see the notes after the results.", "structure": {"cell": {"a": 5.598, "c": 6.855}, "sites": [["Fe", "1a", 0, 0, 0], ["Ga", "2d", "1/3", "2/3", 0.3344], ["Ac", "1b", 0, 0, 0.5], ["Ac", "2d", "1/3", "2/3", 0.8326], ["O", "3f", 0.5, 0, 0.5], ["O", "6i", 0.1681, 0.8319, 0.1687]], "relaxed_in": "r²SCAN+U (U = 2.5 eV on Fe)", "starting_structure": "a calculated one from the Alexandria database"}, "values": {"sites": {"Fe": {"Vzz_1e21_V_per_m2": -0.078, "asymmetry": 0.06}, "Ga": {"Vzz_1e21_V_per_m2": -0.058, "asymmetry": 0.25, "Vzz_axis": "at right angles to c", "isotope": "69Ga", "quadrupole_coupling_size_MHz": 0.241, "highest_NQR_line_MHz": 0.122}, "Ac1": {"Vzz_1e21_V_per_m2": 0.6, "asymmetry": 0.02}, "Ac2": {"Vzz_1e21_V_per_m2": -0.28, "asymmetry": 0.02}, "O1": {"Vzz_1e21_V_per_m2": 5.57, "asymmetry": 0.01, "isotope": "17O", "quadrupole_coupling_size_MHz": 3.45, "highest_NQR_line_MHz": 1.04}, "O2": {"Vzz_1e21_V_per_m2": 4.32, "asymmetry": 0.01, "isotope": "17O", "quadrupole_coupling_size_MHz": 2.67, "highest_NQR_line_MHz": 0.802}}}, "ground_state": {"method": "r²SCAN+U", "program": "dft", "energy_above_hull_meV_per_atom": 10, "magnetic_order": "antiferromagnetic"}, "notes_on_the_results": {"notes": ["By Löwdin's projections, Ga's p orbital along the axis of Vzz holds 0.46 electrons, and the two across it 0.46 each on average. These counts move charge from anions to cations, so they compare only between sites with like neighbours, and to about 0.03 electron. In our tests an imbalance of under 0.2 electron followed the gradient poorly.", "The remaining notes are on the crystal's structure and ground state.", "A non-collinear magnetic order, of which none was calculated, is likely to be lower."]}, "run_times": {"this_property": ["r²SCAN+U single point with electric field gradients (30 atoms, 144 k-points, spin-polarised): 86 s on 16 vCPUs (Intel Xeon).", "r²SCAN+U single point (30 atoms, 144 k-points, spin-polarised): 2.9 min on 16 vCPUs (Intel Xeon).", "Together these used 69 vCPU-minutes."]}}